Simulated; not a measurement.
{"formula": "Mg2NiGa8", "space_group": "P4/mmm", "property": "orbital make-up of the electronic states", "method": {"name": "r²SCAN, with Löwdin's projections of the states", "program": "our DFT code", "known_error": "In our tests on 61 crystals, our DFT code and VASP agreed within 0.05 eV on a centre and 1 point on a share nine times in ten, but another choice of orbitals often changes a share by 10 to 60% of itself, and typically moves a centre by 0.1 eV, or by 0.3 for an early metal's d and 0.7 for a metal's p."}, "notes": ["Our DFT code projects the states on free atoms' orbitals, made orthogonal by Löwdin's method, and our own script averages over energy, so counts and shares are approximate.", "A shell's centre is the mean energy of the middle 80% of its filled states, over all its element's atoms, and its marks are the means around their 10% and 90% points. Its count includes its share of the bonds, so a formally empty shell has one too.", "Energies are from the Fermi level, and states are counted down to −12 eV, or −17 for Ga 4s and Ga 4p. A shell may have gaps between its marks, so its centre is a mean and needn't be a level. Weight in a distant band can pull a mark far out, and the centre too.", "Densities of states are of both spins, and are converged to about 5%, except beside narrow peaks and in dips. Those at the Fermi level are averaged over about 0.1 eV, so beside a steep edge they take in its tail.", "The rest of the states lies in shells that aren't named, such as most elements' outer s, or in no orbital, as between the atoms. Most metals' empty p shells aren't projected on, so their neighbours' counts and shares take in part of that weight."], "structure": {"cell": {"a": 4.131, "c": 10.809}, "sites": [["Mg", "2g", 0, 0, 0.3089], ["Ni", "1a", 0, 0, 0], ["Ga", "2e", 0, 0.5, 0.5], ["Ga", "2h", 0.5, 0.5, 0.3028], ["Ga", "4i", 0, 0.5, 0.1232]], "relaxed_in": "r²SCAN", "starting_structure": "a calculated one from the Alexandria database"}, "values": {"filled_shells": {"Ni 3d": {"electrons_per_atom": 8.9, "centre_eV": -2.52, "lower_mark_eV": -3.9, "upper_mark_eV": -1.3}, "Ga 4s": {"electrons_per_atom": 1.2, "centre_eV": -6.15, "lower_mark_eV": -10.1, "upper_mark_eV": -1.4}, "Ga 4p": {"electrons_per_atom": 2.2, "centre_eV": -4.08, "lower_mark_eV": -8.9, "upper_mark_eV": -0.8}}, "states_at_the_fermi_level_per_eV_per_atom": 0.32, "mean_states_per_eV_per_atom_in_ranges_from_the_fermi_level": {"−1.5 to 0 eV": 0.36, "−0.3 to 0 eV": 0.34, "0 to 0.3 eV": 0.34, "0 to 1.5 eV": 0.35}, "shares_at_the_fermi_level_percent": {"Ga 4p": 55, "Ga 4s": 24, "Ni 3d": 11, "the rest": 11}, "states_at_the_fermi_level_per_eV_per_atom_of_its_element": {"Ni 3d": 0.37, "Ga 4s": 0.1, "Ga 4p": 0.24}}, "ground_state": {"method": "r²SCAN", "program": "our DFT code", "energy_above_hull_meV_per_atom": 77, "magnetic_order": "none"}, "notes_on_the_results": {"notes": ["Within 1.5 eV of the Fermi level the density of states, per eV and atom and averaged over about 0.1 eV, is highest (0.51) at the lower end of that range. Within 1.5 eV of the Fermi level it is lowest (0.30) at −0.75 eV."]}, "run_times": {"this_property": ["Our DFT code, r²SCAN single point with density of states (11 atoms, 324 k-points, 1,536-point k-mesh for the density of states): 18 s on 16 vCPUs (AMD EPYC)."]}}